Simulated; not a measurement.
{"fragment": "H", "formula": "H", "covered_by": "H*, 32 in the cell, or 21.9 a nm²", "face": "θ-CuAl₂(001)", "about": "Part of a network of reactions for the thermal atomic layer deposition of CuAl2 on itself. The slab was cut from the crystal at rev-vdW-DF2's lattice (a = 6.044, c = 4.870 Å), and is 7.1 Å thick, with its lowest 55% of atoms held and Al outermost. In rev-vdW-DF2 it had the lowest surface energy of 29 endings of 9 low-index faces that aren't polar, each in its smallest cell, at chemical potentials midway between those of the film's equilibria with its two neighbouring solids. In rev-vdW-DF2's tests of this slab with Cl, CO and an adatom, a finer k-mesh than the energies' moved an energy of adsorption by up to 0.07 eV (5.8%), a wider cell (where the site was the same) by 0.02 eV (1.8%), and more held layers by 0.10 eV (8.0%), where the percentages are of those energies' mean size. The film is taken to be this form of the crystal, though it may grow in another, or be amorphous.", "method": "Plane-wave PAW DFT in our DFT code. rev-vdW-DF2 made the structures and vibrations, from starts that learned potentials proposed, and r²SCAN+rVV10, optB88-vdW and RPBE are single points on those structures. optB88-vdW is close kin to rev-vdW-DF2, so their agreement shows little. RPBE has no dispersion, so it binds large fragments too weakly, to the slab and to each other. A star marks what is adsorbed. Energies are electronic, with no zero-point energy unless they say so. PET-MAD ran with D3 dispersion. The slab is Al64Cu24, with its lowest 48 atoms held, in a cell of 1.46 nm² by 22.5 Å, with a dipole correction. Its k-mesh is 3×3 for structures and 3×3 for energies, which are extrapolated from a Gaussian smearing of 0.2 eV. Each energy had a search for lower electronic states. rev-vdW-DF2's also tested for a magnet, and the other methods have spin only where it found one. In a bond or a structure the slab's atoms are marked (s) and the layer's (l), and z is from the slab's highest atom under the layer alone. Atoms count as bonded within 1.22 times the sum of their covalent radii plus 0.1 Å, and hollows of different stacking aren't told apart. Wavenumbers are with the slab held still, so by the reduced mass the stretch of a bond to one of its atoms is too low, by up to about half where that atom is much the lighter. The layer is held still too, so the stretch of a heavy atom's bond to one of its light atoms can be several times too low. The layer's copies are spectators, and whatever the equation names is added to them. Every structure has that same count, which stay whole on the slab but are arranged anew, and its energy is taken against the layer alone, as its own search arranged it, which needn't be the lowest way. What is added can squeeze the spectators into the rest of a small cell, which can cost more than on a wide face at this coverage. Only a metal atom that is added, bare or in a complex, may bond to spectators, and not if one of its ligands is their like. Any other bond to one counts as another species, and so as another step. Whether such a layer would form, or last at a process's temperature, isn't tested here.", "the_layer_alone_in_rev-vdW-DF2": {"copies_by_their_bonds": {"H to 1 Al": 16, "H to 2 Al": 16}, "copies_under_a_slab_atom": 8}, "known_errors": ["Against 9 binding energies of H, O and small molecules on Ru, Rh and Ir, derived from measurements, the mean absolute error was 0.33 eV (29% of the mean size) in rev-vdW-DF2, 0.49 (43%) in r²SCAN+rVV10, 0.33 (29%) in optB88-vdW and 0.29 (25%) in RPBE. In rev-vdW-DF2, all of them were too strong. RPBE's error is mostly that of NH₃ and two alkanes, which it binds too weakly or not at all. In rev-vdW-DF2, 7 differences between them of over 0.2 eV (0.61 on average) were 25% off, and 100% had the right sign. So rev-vdW-DF2 missed our pass mark (0.2 eV and 25%, with differences under 50% off and 85% right in sign). Trends between faces are barely tested. No measured case had a halogen, a precursor or a large ligand, or was on Mo or a compound.", "That check is of clean faces. Among spectators only two values were checked, water's binding among O on Ru and CO's barrier to burning among O on Rh (with 0.44 of a layer, against the measured 0.5), and the mean absolute error was 0.18 eV (20% of the mean size) in rev-vdW-DF2, 0.33 (37%) in r²SCAN+rVV10, 0.18 (21%) in optB88-vdW and 0.27 (30%) in RPBE. These are too few for a pass.", "A lower arrangement may exist. A fragment that is no step's reactant has seldom had such a start.", "Of 161 random states and tops on covered faces, a search twice as long from another seed found one lower by over 0.1 eV for 29 (18%), by 1.12 eV at most, and only a higher one for 25. It found one for 1 of the 2 that had none.", "In 14 random cases with no spin in the narrower cells, VASP's r²SCAN+rVV10 gave the saddles' heights over their two ends within 0.008 eV of this program's on average (1.0% of their mean size), and 0.04 eV at worst."], "search": "The learned potential PET-MAD relaxed 120 starts, and then 64 changes to the lowest. Some were set aside, as it bonded to a spectator (8 starts); one of the slab's atoms left its site (2 starts); two spectators came within bonding distance (2 starts). Another learned potential relaxed the lowest again. DFT relaxed 5 of the proposed structures.", "reaction": "0.5 H2(g) → H*", "its_energy_eV": {"covered": {"rev-vdW-DF2": 0.29, "r²SCAN+rVV10": 0.12, "optB88-vdW": 0.31, "RPBE": 0.47, "range": "0.35 eV, 118% of their mean size (0.19 eV without RPBE)", "signs": "agree"}, "clean": {"rev-vdW-DF2": -0.09, "r²SCAN+rVV10": -0.07, "optB88-vdW": -0.14, "RPBE": -0.03}}, "rise_from_the_clean_face_eV": {"rev-vdW-DF2": 0.38, "r²SCAN+rVV10": 0.2, "optB88-vdW": 0.45, "RPBE": 0.51, "range": "0.31 eV, 81% of their mean size (0.25 eV without RPBE)", "signs": "agree"}, "in_rev-vdW-DF2": {"bonded": "H to 1 Al and 1 Cu", "bonded_on_the_clean_face": "H to 1 Al", "bonds_to_the_slab_Å": {"H1–Cu(s)": [1.6], "H1–Al(s)": [1.9]}, "bader_charge_e": -0.56, "work_function_eV": {"the_layer_alone": 5.85, "with_it": 5.69}, "wavenumbers_cm-1": "425 747 1465", "to_the_nearest_spectators_Å": ["H1–H(l) 2.31", "H1–H(l) 2.37", "H1–H(l) 2.65"], "structure_Å": "H1 0.00 0.00 -0.81; Al(s) -0.74 -0.32 -2.53; Cu(s) 1.10 1.02 -1.37; H(l) -1.95 0.91 0.01; H(l) 1.07 -1.96 -0.03; H(l) 0.98 -1.95 -2.32"}, "notes_on_the_results": {"doubts": ["H*, with the layer, moves an atom of the slab by about 1.28 Å, so it doesn't simply lie on the face as that was cut."]}, "run_times": ["a search for a fragment's layers with the learned potential PET-MAD (123 atoms): 1,637 s on 16 vCPUs (AMD EPYC).", "anneals by molecular dynamics, and relaxations with a learned potential, and not DFT (120 atoms): 148 s on one shared H100.", "relaxations with a learned potential, and not DFT, 2 runs (120 to 121 atoms): 1 s each on one shared H100.", "rev-vdW-DF2 relaxation of a slab in our DFT code, 10 runs (120 to 121 atoms): 64 to 253 s each on 16 vCPUs (AMD EPYC, Intel Xeon).", "rev-vdW-DF2 single point on a slab in our DFT code, with a search for lower electronic states, 4 runs (120 to 121 atoms): 39 to 276 s each on 16 vCPUs (AMD EPYC).", "a search for a fragment's poses with the learned potential PET-MAD (89 atoms): 40 s on 16 vCPUs (AMD EPYC).", "a search for a fragment's poses among spectators with the learned potential PET-MAD (121 atoms): 638 s on 16 vCPUs (AMD EPYC).", "r²SCAN+rVV10 single point on a slab in our DFT code, with a search for lower electronic states, 2 runs (120 to 121 atoms): 95 to 473 s each on 16 vCPUs (AMD EPYC, Intel Xeon).", "optB88-vdW single point on a slab in our DFT code, with a search for lower electronic states, 2 runs (120 to 121 atoms): 32 to 67 s each on 16 vCPUs (AMD EPYC, Intel Xeon).", "RPBE single point on a slab in our DFT code, with a search for lower electronic states, 2 runs (120 to 121 atoms): 33 to 87 s each on 16 vCPUs (AMD EPYC, Intel Xeon).", "rev-vdW-DF2 force constants of an adsorbate by finite differences in our DFT code (121 atoms): 174 s on 16 vCPUs (AMD EPYC)."]}